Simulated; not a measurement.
{"about": "The threshold displacement energy is the least kinetic energy that one atom of a crystal has to be given for a defect to be left behind. It decides which ions and electrons damage the crystal in plasma etching, ion implantation and electron microscopy, and it depends strongly on the direction of the kick.", "case": "N, bonded to 4 Al, in AlN (wurtzite structure), kicked in one direction (random direction 3, along [0.19 0.81 −1 0.17], 14° from pointing at a bonded neighbour)", "series": ["Displacing N, bonded to 4 Al, in AlN (wurtzite structure), as the kick's direction (indexed in hexagonal axes) changes", "Displacing an atom X, bonded to 4 A, in crystals AX of the wurtzite structure, with the kick's direction fixed (random direction 3, along [0.19 0.81 −1 0.17], 14° from pointing at a bonded neighbour), as the crystal changes"], "method": "Born–Oppenheimer molecular dynamics in r²SCAN, in VASP (plane waves to 400 eV, the PAW files Al_GW, N_GW_new, the Γ point alone, no spin, and Gaussian smearing of 0.1 eV), in a cell of 192 atoms at the lattice constants of r²SCAN. One atom of the relaxed crystal is given the kick, and our own velocity Verlet integrator moves the atoms on VASP's forces. Friction on the half of the atoms that lie farthest from the kick stands in for the rest of the crystal. A trajectory ends once every atom is back on a site of its own element, though not necessarily its first one, or once the damage has stopped changing. What is left is then relaxed, and counts as damage if an atom is still out of place and the cell lies over 0.5 eV above the perfect one. The kick is raised in strides of 20%, or more while no atom gets far, and the first stride that leaves damage is halved. Where an atom first went over 1.8 bonds and came back, at under two thirds of the threshold, the kicks 9.5% on either side are tried too.", "limits": "The nuclei are classical and start at rest, with no thermal or zero-point motion, which would blur the threshold. The electrons stay in their lowest state without spin, so excited states and doping play no part. The cell as a whole is neutral, though a vacancy and an interstitial in it can take opposite charges. Damage counts as lasting if it's still there at the end, however small the barrier to its healing, so much of it may not survive at room temperature. A stronger kick doesn't always leave more damage, and a narrow window of damage can be missed between the kicks that were tried, or below them.", "tests_of_the_method": "The cell's size, the friction and the rules for ending a trajectory were tested without DFT, on 180 thresholds in eight classical models of Si, diamond, SiC, GaN, CdTe, quartz and MgO, against longer runs in cells of about 4,000 atoms with no friction, and with the damage relaxed in both. Of the thresholds for any damage, 60% were the same and 86% within 20%, but 8% differed by over a factor of 1.5, and those for a vacancy and an interstitial did about as well. In the same models a search in steps of 9.5% found a lower window of damage in a tenth of the cases, a median 30% lower. The PAW files' errors at short range are from two free atoms' energy in r²SCAN, in VASP at 400 eV, less that with all electrons, in PySCF. Of 24 relaxed vacancy–interstitial pairs that were drawn at random (in Al2O3, AlN, GaAs, Ge, MgO, Si3N4, SiC, SiGe, SiO2), and run for 0.5 ps at about 250 K, 24 lasted. ", "lab_check": "In tetrahedral semiconductors this method passed its check against measurements. It sets r²SCAN's least threshold for a vacancy and an interstitial, over 10 to 16 directions, against one study's least threshold for each atom, as measured by irradiation with electrons: Si in Si, 10.4 against 12.9 eV (−19%, Loferski and Rappaport, Phys. Rev. 111, 432 (1958)); Ge in Ge, 9.52 against 14.5 eV (−34%, Loferski and Rappaport, Phys. Rev. 111, 432 (1958)); C in diamond, 31.1 against 35 eV (−11%, Phys. Rev. B 14, 3690 (1976)); C in SiC (3C), 18 against 21 eV (−14%, Limoge, C. R. Physique 9, 370 (2008)); As in GaAs, 10.4 against 10 eV (+4%, Barry et al., IEEE Trans. Nucl. Sci. 37, 1726 (1990)); P in InP, 10.4 against 8 eV (+30%, Massarani and Bourgoin, Phys. Rev. B 34, 2470 (1986)); Ga in GaN, 23.7 against 19 eV (+25%, IEEE Trans. Nucl. Sci. (2002)). The median error is 19%, against a pass mark of 25%. Of the 13 pairs whose measured values differ by a factor of 1.5 or more, 11 are in the right order, against a mark of 80%, and the error in their log ratios is 32% of those ratios' size, against a mark of 50%. Our rule for an empty site was changed after InP's first results had been seen. That is 7 of the 14 atoms that were planned, and the rest were left out for their cost and their little use in chips. Indium in InP wasn't among them, as its two measurements disagree (3 to 4 eV, and 6.7), but our 10.4 eV is at least 55% over both, and with 6.7 the pairs' order would just miss its mark. Our damage may be among any element and has to last only a picosecond or less, whereas a measurement is put down to one element, and sees only defects that last far longer.", "crystal_in_r²SCAN": {"name": "AlN (wurtzite structure)", "axes_in_which_directions_are_indexed_Å": {"a": [3.103, 0.0, 0.0], "b": [-1.552, 2.687, 0.0], "c": [0.0, 0.0, 4.976]}, "volume_per_atom_Å³": 10.37, "masses_Da": {"Al": 26.98, "N": 14.01}, "shortest_distance_between_the_supercell's_images_Å": 13.6, "the_struck_atom's_bonds_Å": {"Al": [1.89, 1.89, 1.89, 1.9]}, "the_struck_atom's_Bader_charge": -2.4, "mean_Bader_charges": {"Al": 2.4, "N": -2.4}}, "direction": {"name": "random direction 3, along [0.19 0.81 −1 0.17], 14° from pointing at a bonded neighbour", "unit_vector": [0.176, 0.97, 0.168], "atoms_near_its_line": [{"element": "Al", "ahead_Å": 1.84, "aside_Å": 0.43}, {"element": "N", "ahead_Å": 2.88, "aside_Å": 1.16}, {"element": "Al", "ahead_Å": 4.72, "aside_Å": 0.75}]}, "threshold_displacement_energy_in_r²SCAN": {"for_any_lasting_damage": {"eV": 59.0, "between_eV": [56.3, 61.6]}, "for_a_vacancy_and_an_interstitial": {"eV": 59.0, "between_eV": [56.3, 61.6]}, "about": "Each is the middle of the two kicks that it lies between. The second needs an empty site: one that is left over when as many sites as possible are each given an atom of their own, within 0.8 of their shortest bond, or 0.65 for an atom of another element that has a nearer site. The second is usually sought up to three times the first, or 153 eV. The first also counts switched bonds and swapped atoms, if they cost over 0.5 eV. Either counts damage among any of the crystal's elements, and not only the struck one."}, "kicks_tried_in_r²SCAN": [{"kick_eV": 11.9, "outcome": "no damage: the crystal healed", "farthest_move_of_the_struck_atom_Å": 0.78, "most_kinetic_energy_of_another_atom_eV": 5.6, "fs": 142, "steps": 63, "drift_in_energy_as_percent_of_the_kick": 3.8}, {"kick_eV": 14.3, "outcome": "no damage: the crystal healed", "farthest_move_of_the_struck_atom_Å": 0.83, "most_kinetic_energy_of_another_atom_eV": 7.0, "fs": 148, "steps": 69, "drift_in_energy_as_percent_of_the_kick": 3.3}, {"kick_eV": 17.2, "outcome": "no damage: the crystal healed", "farthest_move_of_the_struck_atom_Å": 0.84, "most_kinetic_energy_of_another_atom_eV": 8.6, "fs": 141, "steps": 69, "drift_in_energy_as_percent_of_the_kick": 2.9}, {"kick_eV": 20.6, "outcome": "no damage: the crystal healed", "farthest_move_of_the_struck_atom_Å": 1.0, "most_kinetic_energy_of_another_atom_eV": 10.6, "fs": 138, "steps": 79, "drift_in_energy_as_percent_of_the_kick": 1.3}, {"kick_eV": 24.8, "outcome": "no damage: the crystal healed", "farthest_move_of_the_struck_atom_Å": 1.26, "most_kinetic_energy_of_another_atom_eV": 13.1, "fs": 125, "steps": 75, "drift_in_energy_as_percent_of_the_kick": 0.7}, {"kick_eV": 29.7, "outcome": "no damage: the crystal healed", "farthest_move_of_the_struck_atom_Å": 1.62, "most_kinetic_energy_of_another_atom_eV": 16.0, "fs": 123, "steps": 73, "drift_in_energy_as_percent_of_the_kick": 0.4}, {"kick_eV": 35.7, "outcome": "no damage: the crystal healed", "farthest_move_of_the_struck_atom_Å": 2.31, "most_kinetic_energy_of_another_atom_eV": 19.4, "fs": 215, "steps": 107, "drift_in_energy_as_percent_of_the_kick": 0.5}, {"kick_eV": 42.8, "outcome": "no damage: the crystal healed", "farthest_move_of_the_struck_atom_Å": 2.64, "most_kinetic_energy_of_another_atom_eV": 23.6, "fs": 199, "steps": 107, "drift_in_energy_as_percent_of_the_kick": 0.5}, {"kick_eV": 51.4, "outcome": "no damage: the crystal healed", "farthest_move_of_the_struck_atom_Å": 2.45, "most_kinetic_energy_of_another_atom_eV": 28.4, "fs": 213, "steps": 113, "drift_in_energy_as_percent_of_the_kick": 0.4}, {"kick_eV": 56.3, "outcome": "no damage: the crystal healed", "farthest_move_of_the_struck_atom_Å": 2.67, "most_kinetic_energy_of_another_atom_eV": 31.2, "fs": 228, "steps": 129, "drift_in_energy_as_percent_of_the_kick": 0.3}, {"kick_eV": 61.6, "outcome": "damage (empty sites: 1 N; atoms between sites or sharing one: 2 N)", "farthest_move_of_the_struck_atom_Å": 4.17, "most_kinetic_energy_of_another_atom_eV": 34.0, "stored_energy_eV": 9.6, "fs": 369, "steps": 178, "drift_in_energy_as_percent_of_the_kick": 0.2}], "course_of_the_weakest_damaging_kick_in_r²SCAN": {"kick_eV": 61.6, "columns": ["fs", "the struck atom's distance from its site, Å", "its kinetic energy, eV", "the cell's potential energy, eV"], "rows": [[2.32, 0.66, 50.46, 10.85], [3.52, 0.94, 28.45, 30.25], [5.47, 1.18, 11.74, 25.88], [8.27, 1.31, 18.16, 9.23], [11.83, 1.57, 16.09, 14.7], [17.12, 2.1, 13.32, 21.61], [26.04, 2.79, 3.45, 33.11], [38.42, 3.22, 1.73, 35.43], [58.45, 3.71, 0.74, 42.95], [88.06, 3.73, 0.79, 42.33], [130.55, 3.33, 0.51, 31.46], [195.73, 4.16, 0.55, 28.84], [292.14, 3.98, 0.08, 23.46]], "highest_potential_energy": {"eV": 44.79, "as_percent_of_the_kick": 73, "fs": 69.1, "the_struck_atom's_distance_from_its_site_Å": 4.0}, "most_kinetic_energy_of_another_atom": {"element": "Al", "eV": 33.99, "fs": 7.6}, "closest_approaches_Å": {"Al–Al": 1.72, "Al–N": 1.0, "N–N": 1.29}, "error_of_the_PAW_files_for_two_free_atoms_that_close_as_percent_of_the_kick": {"Al–Al": 0.0, "Al–N": 0.8, "N–N": 0.1}}, "what_it_leaves_in_r²SCAN": {"kick_eV": 61.6, "the_struck_atom_ends": "sharing a site of N with an atom of N, 3.8 Å from its start", "empty_sites": [{"element": "N", "from_the_struck_atom's_site_Å": 0.0}], "atoms_out_of_place": 2, "those_atoms": [{"atom": "the struck N (number 2)", "moved_Å": 3.83, "nearest_site": "N", "from_that_site_Å": 0.83, "from_the_nearest_empty_site_or_its_periodic_image_Å": 3.83, "shares_that_site_with_number": 19, "neighbours_Å": [["N", 1.52], ["Al", 1.76], ["Al", 1.88], ["Al", 1.91]]}, {"atom": "another N (number 19)", "moved_Å": 0.8, "nearest_site": "N", "from_that_site_Å": 0.8, "from_the_nearest_empty_site_or_its_periodic_image_Å": 4.91, "shares_that_site_with_number": 2, "neighbours_Å": [["N", 1.52], ["Al", 1.77], ["Al", 1.87], ["Al", 1.9]]}], "atoms_that_took_a_like_atom's_site": 0, "stored_energy_eV": 9.6, "stored_as_percent_of_the_kick": 16}, "energies_by_method": {"about": "Single points in VASP, without spin, on the r²SCAN structures from the kick of 61.6 eV, each less the perfect cell's energy in the same method. They show how far the methods agree on the energies behind the threshold, and aren't thresholds themselves.", "potential_energy_of_its_highest_frame": {"r²SCAN": {"eV": 44.79}, "PBEsol": {"eV": 41.78, "percent_over_r²SCAN": -6.7}, "RPBE": {"eV": 42.96, "percent_over_r²SCAN": -4.1}, "HSE06": {"eV": 44.35, "percent_over_r²SCAN": -1.0}, "with_other_settings": {"r²SCAN on four k-points": {"eV": 44.8, "percent_over_r²SCAN": 0.0}}, "the_methods_agree_on_its_sign": true}, "energy_stored_in_the_relaxed_damage": {"r²SCAN": {"eV": 9.6}, "PBEsol": {"eV": 8.83, "percent_over_r²SCAN": -8.1}, "RPBE": {"eV": 9.17, "percent_over_r²SCAN": -4.5}, "HSE06": {"eV": 9.34, "percent_over_r²SCAN": -2.8}, "with_other_settings": {"r²SCAN on four k-points": {"eV": 9.62, "percent_over_r²SCAN": 0.2}}, "the_methods_agree_on_its_sign": true}, "spin": "In r²SCAN, a start from parallel moments on the atoms around the damage finds no lower state with spin."}, "projectiles_from_r²SCAN's_threshold_for_any_damage": {"about": "The least energy with which each could hand a free atom of this element 59.0 eV, in one head-on collision. These aren't a real ion's thresholds: it loses energy on its way in and pushes on several atoms at once, but in a compound can hand on more by way of another element's atom.", "ions_eV": {"H": 236.0, "He": 85.3, "B": 60.0, "F": 60.4, "Ar": 76.7, "As": 111.0, "Xe": 169.0}, "electron_keV": 293.0}, "structures": {"about": "Lengths are in Å, positions are Cartesian, and atoms are counted from 0.", "primitive_cell": {"symbols": ["Al", "Al", "N", "N"], "cell": [[3.1032, 0.0, 0.0], [-1.5516, 2.6875, 0.0], [0.0, 0.0, 4.9755]], "positions": [[0.0, 1.7916, 4.9638], [1.5516, 0.8958, 2.4761], [0.0, 1.7916, 1.8864], [1.5516, 0.8958, 4.3742]]}, "struck_atom_of_the_primitive_cell": 2, "supercell_in_primitive_vectors": [[3, 3, -2], [-3, -3, -2], [1, 5, 0]], "struck_atom_of_the_supercell": {"number": 2, "starts_at": [-3.103, -3.583, -8.065]}, "supercell_after_the_kick_of_61.6_eV": {"symbols": ["Al", "Al", "N", "N", "Al", "Al", "N", "N", "Al", "Al", "N", "N", "Al", "Al", "N", "N", "Al", "Al", "N", "N", "Al", "Al", "N", "N", "Al", "Al", "N", "N", "Al", "Al", "N", "N", "Al", "Al", "N", "N", "Al", "Al", "N", "N", "Al", "Al", "N", "N", "Al", "Al", "N", "N", "Al", "Al", "N", "N", "Al", "Al", "N", "N", "Al", "Al", "N", "N", "Al", "Al", "N", "N", "Al", "Al", "N", "N", "Al", "Al", "N", "N", "Al", "Al", "N", "N", "Al", "Al", "N", "N", "Al", "Al", "N", "N", "Al", "Al", "N", "N", "Al", "Al", "N", "N", "Al", "Al", "N", "N", "Al", "Al", "N", "N", "Al", "Al", "N", "N", "Al", "Al", "N", "N", "Al", "Al", "N", "N", "Al", "Al", "N", "N", "Al", "Al", "N", "N", "Al", "Al", "N", "N", "Al", "Al", "N", "N", "Al", "Al", "N", "N", "Al", "Al", "N", "N", "Al", "Al", "N", "N", "Al", "Al", "N", "N", "Al", "Al", "N", "N", "Al", "Al", "N", "N", "Al", "Al", "N", "N", "Al", "Al", "N", "N", "Al", "Al", "N", "N", "Al", "Al", "N", "N", "Al", "Al", "N", "N", "Al", "Al", "N", "N", "Al", "Al", "N", "N", "Al", "Al", "N", "N", "Al", "Al", "N", "N", "Al", "Al", "N", "N"], "cell": [[4.6548, 8.0624, -9.9511], [-4.6548, -8.0624, -9.9511], [-4.6548, 13.4373, 0.0]], "positions": [[-3.1, -3.59, -4.98], [-1.51, -4.51, -7.49], [-0.77, -2.06, -10.69], [-1.56, -4.48, -5.6], [-4.67, -0.89, -4.98], [-3.12, -1.75, -7.45], [-4.68, -0.9, -8.05], [-3.11, -1.8, -5.58], [-6.21, 1.8, -4.97], [-4.67, 0.91, -7.46], [-6.21, 1.79, -8.07], [-4.66, 0.9, -5.57], [-7.76, 4.48, -4.99], [-6.21, 3.58, -7.47], [-7.76, 4.47, -8.07], [-6.2, 3.58, -5.58], [-1.77, -0.83, -9.91], [0.0, -1.83, -12.42], [-1.55, -0.87, -13.09], [0.75, -2.04, -10.69], [-1.54, -0.89, -4.99], [0.01, -1.79, -7.51], [-1.58, -0.88, -8.03], [0.0, -1.79, -5.6], [-1.55, -0.9, -0.02], [0.0, -1.79, -2.51], [-1.55, -0.9, -3.1], [-0.01, -1.8, -0.61], [-3.12, 1.81, -9.96], [-1.55, 0.89, -12.46], [-3.11, 1.79, -13.04], [-1.57, 0.91, -10.55], [-3.11, 1.8, -4.97], [-1.56, 0.92, -7.45], [-3.11, 1.79, -8.06], [-1.55, 0.9, -5.56], [-3.1, 1.79, -0.02], [-1.55, 0.9, -2.5], [-3.1, 1.79, -3.08], [-1.55, 0.89, -0.6], [-4.66, 4.48, -4.98], [-3.11, 3.58, -7.47], [-4.66, 4.47, -8.07], [-3.1, 3.58, -5.57], [-4.57, 4.49, 0.0], [-3.1, 3.59, -2.5], [-4.65, 4.48, -3.09], [-3.04, 3.58, -0.6], [-6.21, 7.16, -4.99], [-4.65, 6.25, -7.47], [-6.21, 7.15, -8.06], [-4.66, 6.27, -5.58], [0.0, 1.77, -9.96], [1.55, 0.88, -12.46], [0.0, 1.8, -13.04], [1.57, 0.92, -10.55], [0.0, 1.8, -4.98], [1.56, 0.91, -7.45], [0.0, 1.79, -8.06], [1.55, 0.9, -5.56], [0.01, 1.78, -0.02], [1.55, 0.89, -2.5], [0.0, 1.79, -3.08], [1.54, 0.86, -0.6], [0.0, 1.78, 4.97], [1.55, 0.88, 2.48], [0.01, 1.8, 1.87], [1.55, 0.9, 4.36], [-1.54, 4.46, -9.96], [0.0, 3.58, -12.44], [-1.55, 4.47, -13.04], [0.01, 3.57, -10.55], [-1.55, 4.48, -4.98], [0.0, 3.58, -7.47], [-1.55, 4.47, -8.06], [0.01, 3.59, -5.57], [-1.52, 4.49, -0.02], [0.01, 3.59, -2.5], [-1.55, 4.48, -3.08], [0.03, 3.58, -0.59], [-3.09, 7.1, -9.96], [-1.55, 6.26, -12.44], [-3.1, 7.15, -13.04], [-1.53, 6.23, -10.55], [-3.1, 7.17, -4.99], [-1.55, 6.26, -7.47], [-3.11, 7.15, -8.05], [-1.55, 6.27, -5.57], [-3.13, 7.18, -0.01], [-1.56, 6.28, -2.51], [-3.11, 7.17, -3.1], [-1.6, 6.27, -0.61], [-4.64, 9.81, -10.01], [-3.1, 8.95, -12.43], [-4.65, 9.81, -13.07], [-3.07, 8.84, -10.54], [-4.65, 9.86, -5.0], [-3.1, 8.95, -7.49], [-4.67, 9.86, -8.09], [-3.11, 8.96, -5.59], [-4.66, 9.86, -0.01], [-3.11, 8.96, -2.51], [-4.66, 9.85, -3.11], [-3.11, 8.96, -0.61], [1.55, 4.48, -9.96], [3.1, 3.58, -12.45], [1.55, 4.48, -13.04], [3.1, 3.59, -10.56], [1.56, 4.49, -4.97], [3.1, 3.59, -7.47], [1.55, 4.48, -8.07], [3.1, 3.58, -5.58], [1.61, 4.49, -0.16], [3.12, 3.57, -2.49], [1.56, 4.48, -3.06], [3.09, 3.45, -0.59], [0.0, 7.16, -9.96], [1.55, 6.27, -12.45], [0.0, 7.17, -13.04], [1.55, 6.27, -10.55], [0.0, 7.17, -4.99], [1.55, 6.27, -7.48], [0.0, 7.16, -8.06], [1.55, 6.27, -5.58], [-0.1, 7.19, 0.0], [1.58, 6.29, -2.49], [0.0, 7.17, -3.09], [1.38, 6.29, -0.58], [-1.57, 9.86, -9.98], [-0.01, 8.96, -12.44], [-1.56, 9.86, -13.03], [0.0, 8.95, -10.55], [-1.55, 9.85, -4.99], [0.0, 8.96, -7.48], [-1.56, 9.86, -8.07], [0.0, 8.96, -5.58], [-1.57, 9.86, -0.02], [0.0, 8.96, -2.5], [-1.56, 9.85, -3.1], [-0.02, 8.97, -0.6], [-2.88, 12.6, -9.91], [-1.57, 11.66, -12.43], [-3.1, 12.56, -13.08], [-1.39, 11.65, -10.54], [-3.1, 12.54, -5.0], [-1.53, 11.64, -7.47], [-3.08, 12.57, -8.03], [-1.54, 11.64, -5.57], [-3.11, 12.52, -0.02], [-1.55, 11.64, -2.51], [-3.11, 12.53, -3.1], [-1.56, 11.64, -0.61], [3.11, 7.17, -5.0], [4.65, 6.27, -7.48], [3.1, 7.17, -8.07], [4.66, 6.27, -5.59], [1.55, 9.85, -4.99], [3.1, 8.96, -7.48], [1.56, 9.86, -8.07], [3.11, 8.97, -5.6], [0.01, 12.54, -4.99], [1.56, 11.64, -7.47], [0.03, 12.55, -8.05], [1.56, 11.64, -5.58], [0.0, 12.52, -0.01], [1.55, 11.64, -2.5], [0.0, 12.53, -3.09], [1.55, 11.64, -0.6], [-1.54, 15.25, -9.96], [0.0, 14.33, -12.46], [-1.55, 15.24, -13.05], [0.0, 14.34, -10.55], [-1.55, 15.23, -4.98], [0.0, 14.34, -7.47], [-1.55, 15.24, -8.06], [0.0, 14.33, -5.57], [-1.56, 15.15, -0.01], [0.0, 14.32, -2.5], [-1.55, 15.21, -3.09], [0.0, 14.29, -0.6], [3.1, 12.54, -4.98], [4.64, 11.63, -7.47], [3.13, 12.55, -8.07], [4.67, 11.65, -5.59], [1.55, 15.23, -4.98], [3.09, 14.34, -7.46], [1.55, 15.23, -8.07], [3.1, 14.33, -5.57], [0.0, 17.91, -4.99], [1.55, 17.02, -7.47], [0.0, 17.92, -8.07], [1.56, 17.02, -5.58]]}}, "run_times": ["r²SCAN relaxation of the crystal's own cell in VASP (4 atoms): 152 s on 16 vCPUs (AMD EPYC).", "r²SCAN relaxation in VASP (192 atoms): 299 s on 32 vCPUs (Intel Xeon).", "a leg of a r²SCAN trajectory in VASP, 24 runs (192 atoms): 278 to 3,736 s each on 32 vCPUs (AMD EPYC, Intel Xeon).", "r²SCAN relaxation after a trajectory, in VASP (192 atoms): 690 s on 32 vCPUs (Intel Xeon).", "single points in VASP (r²SCAN, PBEsol, RPBE), 3 runs (192 atoms): 168 to 198 s each on 32 vCPUs (AMD EPYC, Intel Xeon).", "single point in VASP (r²SCAN), 4 runs (192 atoms): 407 to 3,803 s each on 32 vCPUs (AMD EPYC, Intel Xeon).", "single points in VASP (r²SCAN, HSE06), 3 runs (192 atoms): 705 to 832 s each on 32 vCPUs (AMD EPYC).", "r²SCAN single point in VASP, with Bader's charges by critic2 (192 atoms): 220 s on 32 vCPUs (AMD EPYC)."]}